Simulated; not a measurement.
{"fragment": "Ti(N(CH3)2)Cl2", "formula": "TiC2H6NCl2", "covered_by": "Si*, 24 in the cell, or 17.6 a nm²", "face": "C54-TiSi₂(111)", "about": "Part of a network of reactions for the thermal atomic layer deposition of TiSi2 on itself. The slab was cut from the crystal at rev-vdW-DF2's lattice (a = 4.805, b = 8.267, c = 8.541 Å), and is 6.9 Å thick, with its lowest 42% of atoms held and Si outermost. In rev-vdW-DF2 it had the lowest surface energy of 26 endings of 9 low-index faces that aren't polar, each in its smallest cell, at chemical potentials midway between those of the film's equilibria with its two neighbouring solids. In rev-vdW-DF2's tests of this slab with Cl, CO and an adatom, a finer k-mesh than the energies' moved an energy of adsorption by up to 0.01 eV (1.1%), a wider cell (where the site was the same) by 0.006 eV (0.5%), and more held layers by 0.04 eV (3.5%), where the percentages are of those energies' mean size. The film is taken to be this form of the crystal, though it may grow in another, or be amorphous.", "method": "Plane-wave PAW DFT in our DFT code. rev-vdW-DF2 made the structures and vibrations, from starts that learned potentials proposed, and r²SCAN+rVV10, optB88-vdW and RPBE are single points on those structures. optB88-vdW is close kin to rev-vdW-DF2, so their agreement shows little. RPBE has no dispersion, so it binds large fragments too weakly, to the slab and to each other. A star marks what is adsorbed. Energies are electronic, with no zero-point energy unless they say so. PET-MAD ran with D3 dispersion. The slab is Ti24Si48, with its lowest 30 atoms held, in a cell of 1.36 nm² by 27.5 Å, with a dipole correction. Its k-mesh is 2×2 shifted for structures and 3×3 for energies, which are extrapolated from a Gaussian smearing of 0.2 eV. Each energy had a search for lower electronic states. rev-vdW-DF2's also tested for a magnet, and the other methods have spin only where it found one. In a bond or a structure the slab's atoms are marked (s) and the layer's (l), and z is from the slab's highest atom under the layer alone. Atoms count as bonded within 1.22 times the sum of their covalent radii plus 0.1 Å, and hollows of different stacking aren't told apart. Wavenumbers are with the slab held still, so by the reduced mass the stretch of a bond to one of its atoms is too low, by up to about half where that atom is much the lighter. The layer is held still too, so the stretch of a heavy atom's bond to one of its light atoms can be several times too low. The layer serves as the surface. Its atoms stay near their places in the lowest arrangement found in which all touch the slab, and none of the slab's moves by over about 1.8 Å. Each energy is taken against that layer alone. Whatever the equation names is added to the whole layer. Whether such a layer would form, or last at a process's temperature, isn't tested here.", "the_layer_alone_in_rev-vdW-DF2": {"copies_by_their_bonds": {"Si to 1 Si": 9, "Si to 2 Si and 1 Ti": 6, "Si to 4 Si and 2 Ti": 3, "Si to 3 Si and 2 Ti": 2, "Si to 2 Si": 1, "Si to 2 Si and 2 Ti": 1, "Si to 3 Si and 1 Ti": 1, "Si to 1 Si and 1 Ti": 1}, "contacts_of_bonding_length_between_copies": {"Si–Si": 41}, "it_rebuilds_the_face": "It moves atoms of the slab by up to about 1.1 Å."}, "known_errors": ["Against 9 binding energies of H, O and small molecules on Ru, Rh and Ir, derived from measurements, the mean absolute error was 0.33 eV (29% of the mean size) in rev-vdW-DF2, 0.49 (43%) in r²SCAN+rVV10, 0.33 (29%) in optB88-vdW and 0.29 (25%) in RPBE. In rev-vdW-DF2, all of them were too strong. RPBE's error is mostly that of NH₃ and two alkanes, which it binds too weakly or not at all. In rev-vdW-DF2, 7 differences between them of over 0.2 eV (0.61 on average) were 25% off, and 100% had the right sign. So rev-vdW-DF2 missed our pass mark (0.2 eV and 25%, with differences under 50% off and 85% right in sign). Trends between faces are barely tested. No measured case had a halogen, a precursor or a large ligand, or was on Mo or a compound.", "In all 26 whole reactions that were checked against tabulated enthalpies (of metal halides, carbonyls and RuO₄), all four methods put the way from the gaseous precursor to the film too far uphill, by a mean 1.6 to 1.9 eV a molecule (47% to 57% of the mean size). Their spread doesn't show this error, and how it's shared among the steps is unknown.", "That check is of clean faces. Among spectators only two values were checked, water's binding among O on Ru and CO's barrier to burning among O on Rh (with 0.44 of a layer, against the measured 0.5), and the mean absolute error was 0.18 eV (20% of the mean size) in rev-vdW-DF2, 0.33 (37%) in r²SCAN+rVV10, 0.18 (21%) in optB88-vdW and 0.27 (30%) in RPBE. These are too few for a pass.", "A lower arrangement may exist. A fragment that is no step's reactant has seldom had such a start.", "Of 161 random states and tops on covered faces, a search twice as long from another seed found one lower by over 0.1 eV for 29 (18%), by 1.12 eV at most, and only a higher one for 25. It found one for 1 of the 2 that had none.", "In 14 random cases with no spin in the narrower cells, VASP's r²SCAN+rVV10 gave the saddles' heights over their two ends within 0.008 eV of this program's on average (1.0% of their mean size), and 0.04 eV at worst."], "search": "The learned potential PET-MAD relaxed 112 starts, and then 96 changes to the lowest. Another learned potential relaxed the lowest again, with more starts. DFT relaxed 5 of the proposed structures.", "reaction": "Ti(solid) + 2 CH4(g) + NH3(g) + 2 HCl(g) → Ti(N(CH3)2)Cl2* + 3.5 H2(g)", "its_energy_eV": {"covered": {"rev-vdW-DF2": -2.9, "r²SCAN+rVV10": -2.98, "optB88-vdW": -3.29, "RPBE": -1.01, "range": "2.28 eV, 90% of their mean size (0.39 eV without RPBE)", "signs": "agree"}, "clean": {"rev-vdW-DF2": -2.69, "r²SCAN+rVV10": -2.7, "optB88-vdW": -2.97, "RPBE": -1.05}}, "rise_from_the_clean_face_eV": {"rev-vdW-DF2": -0.21, "r²SCAN+rVV10": -0.29, "optB88-vdW": -0.33, "RPBE": 0.04, "range": "0.37 eV, 170% of their mean size (0.12 eV without RPBE)", "signs": "differ, but only by RPBE's"}, "in_rev-vdW-DF2": {"bonded": "Ti to 4 Si; N to 1 Si", "bonded_on_the_clean_face": "Ti to 2 Si and 1 Ti; N to 1 Si", "bonds_to_the_slab_Å": {"Ti1–Si(l)": [2.6, 2.61, 2.77, 2.82], "N6–Si(l)": [1.84]}, "own_bonds_Å": {"Ti1–N6": 2.23, "C2–N6": 1.49, "N6–C7": 1.49, "Ti1–Cl11": 2.24, "Ti1–Cl12": 2.28}, "bader_charge_e": -0.26, "bader_charges_e": {"Ti1": 1.6, "C2": 0.29, "N6": -1.41, "C7": 0.28, "Cl11": -0.58, "Cl12": -0.59}, "work_function_eV": {"the_layer_alone": 4.53, "with_it": 4.54}, "structure_Å": "Ti1 0.00 0.00 3.71; C2 1.23 -2.73 4.87; H3 1.28 -3.83 4.79; H4 2.23 -2.30 4.73; H5 0.86 -2.45 5.87; N6 0.29 -2.20 3.84; C7 -1.02 -2.87 4.05; H8 -0.92 -3.96 3.92; H9 -1.37 -2.66 5.07; H10 -1.77 -2.49 3.34; Cl11 -1.67 0.56 5.09; Cl12 2.04 0.32 4.69; Si(l) 0.52 2.24 2.50; Si(l) -1.98 -0.26 1.79; Si(l) 0.94 -2.13 2.12; Si(l) 0.47 0.14 1.14"}, "doubts": ["Some of these results are doubtful; see the notes after them."], "notes_on_the_results": {"doubts": ["Ti(N(CH3)2)Cl2* moves an atom of the slab or the layer by 1.11 Å, so it doesn't simply lie on the face as that was cut."]}, "run_times": ["a search for a fragment's layers with the learned potential PET-MAD (102 atoms): 2,171 s on 16 vCPUs (AMD EPYC).", "anneals by molecular dynamics, and relaxations with a learned potential, and not DFT (96 atoms): 147 s on one shared H100.", "relaxations with a learned potential, and not DFT, 2 runs (96 to 108 atoms): 1 to 13 s each on one shared H100.", "rev-vdW-DF2 relaxation of a slab in our DFT code, 10 runs (96 to 108 atoms): 87 to 1,120 s each on 16 vCPUs (AMD EPYC, Intel Xeon).", "rev-vdW-DF2 single point on a slab in our DFT code, with a search for lower electronic states, 4 runs (96 to 108 atoms): 18 to 818 s each on 16 vCPUs (AMD EPYC, Intel Xeon).", "a search for a fragment's poses with the learned potential PET-MAD (108 atoms): 985 s on 16 vCPUs (AMD EPYC).", "r²SCAN+rVV10 single point on a slab in our DFT code, with a search for lower electronic states, 2 runs (96 to 108 atoms): 154 to 220 s each on 16 vCPUs (AMD EPYC, Intel Xeon).", "optB88-vdW single point on a slab in our DFT code, with a search for lower electronic states, 2 runs (96 to 108 atoms): 45 to 106 s each on 16 vCPUs (AMD EPYC).", "RPBE single point on a slab in our DFT code, with a search for lower electronic states, 2 runs (96 to 108 atoms): 63 to 98 s each on 16 vCPUs (Intel Xeon).", "rev-vdW-DF2 force constants of an adsorbate by finite differences in our DFT code, 2 runs (108 atoms): 556 to 1,270 s each on 16 vCPUs (AMD EPYC, Intel Xeon)."]}